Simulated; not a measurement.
{"property": "core-level binding energies and their shifts (XPS)", "surface": "bare Mo(110)", "species": "What this step leaves on the surface.", "step": "Further dissociation, on bare Mo(110): first SiMe₃(NMe₂) dissociates at its bond to NMe₂; and in this step the fragment gives Me to the face", "equation": "SiMe₃* → SiMe₂* + Me*", "notation": "A star marks what is bound to the surface. Me is methyl and NMe₂ is dimethylamido.", "molecules": ["SiMe₃(NMe₂), (dimethylamino)trimethylsilane (DMATMS)"], "structure_from": "r²SCAN+rVV10 in our DFT code relaxed it, after a search with a learned potential. In that functional the step's energy is -0.31 eV, where a negative one is downhill. That doesn't show that the step occurs, and the product may have lower forms.", "series": ["Core levels after a step on several surfaces: first SiMe₃(NMe₂) dissociates at its bond to NMe₂; and in this step the fragment gives Me to the face, changing the surface"], "slab": "The slab was cut from the bulk crystal, with 4 atomic layers. The lowest 2 are held at the bulk's places. Here its cell has 64 Mo, Si, 5 C, 15 H and N in all, on 1.12 nm², which makes 0.89 of the added species per nm².", "definition": "A binding energy is the energy that takes one electron out of that atom's core shell, with the other electrons relaxed and the nuclei held, as in the main line of an X-ray photoelectron spectrum (XPS). It counts from the Fermi level. For a shift from a gas, the clean face's work function is added. A shift is this line less the other, so that a positive one is a higher binding energy. Its initial-state part is the change in the depth of the shell's Kohn–Sham level without a hole, and its final-state part is the rest, which is negative where the hole is better screened. Satellites, multiplets and vibrations are left out.", "method": "Plane-wave PAW DFT in VASP 6.6.1, in r²SCAN, RPBE and PBEsol, all on that one structure, with a cutoff of 450 eV, real-space projectors, Gaussian smearing of 0.15 eV, a Γ-centred 3×3 mesh, and the Coulomb kernel cut off across the vacuum. The PAW files are Mo_sv, Si_GW, C, H and N_GW. Each energy is the difference of two self-consistent total energies, with and without the hole (ΔSCF). The hole is spherical and has no spin, and the rest of the core is frozen. The runs have no spin. The electron goes to the Fermi level. Our own classical correction, for a charge and its mirror image with the calculated dipole, takes out the repulsion of the hole's periodic images. Charges are Bader's, from critic2, and count the hole's own. They're only a rough guide to a shift, since a hole makes its atom's basin swell, and the border between two atoms of one element moves easily. So a species' gain of Bader electrons overstates what the hole draws from the slab, most of all where its atom is bonded to the surface. A bond here is a distance within about 0.4 Å of the sum of two covalent radii. For H that is 0.3 Å, so a line's fragment may be named without an H that bridges to the surface.", "scale": "The calculation gives only differences, so each functional is made to match one measured line of each element, which no shift depends on: Si 2p3/2 at 107.1 eV in SiH4 gas (our estimate from the 107.3 eV that Ozaki et al., 2016 give for Si 2p, which we take for the doublet's centre); N 1s at 405.52 eV in NH3 gas (as given by Jana and Herbert, 2023); C 1s at 290.84 eV in CH4 gas (as given by Wang and Chong, 2025); Mo 3d5/2 at 227.9 eV from the Fermi level in molybdenum (as given by the X-Ray Data Booklet).", "known_errors": "Our lab check was on faces of metals, clean and with atoms or small molecules. r²SCAN missed 19 measured shifts of the substrate's own top atoms by 0.07 eV on average, or 20% of their mean size (RPBE by 0.06 eV and PBEsol by 0.06 eV), and by 0.1 at most, and had the right sign in 15 of the 15 of 0.2 eV or more. It missed 34 binding energies by 0.20 eV on average, or 0.05% (RPBE by 0.26 eV and PBEsol by 0.27 eV), and by 0.7 at most. In a change of those from one species or surface to another it missed by 0.29 eV, or 23% of the changes' mean size. That met our own marks. It had no case like this one, with such a species on this sort of substrate, so these values' errors may be larger. On the molecules by which we chose the PAW files, r²SCAN's shifts differed on average from those of all-electron PySCF, whose whole core relaxes, by 0.18 eV for Si (7%; 6 molecules; 0.11 eV in the final-state part alone), 0.04 eV for N (1%; 8 molecules; 0.02 eV in the final-state part alone), 0.05 eV for C (1%; 10 molecules; 0.03 eV in the final-state part alone) and 0.17 eV for Mo (3%; 4 molecules; 0.04 eV in the final-state part alone). In tests on Al, Cu or Ru, a line moved by 0.02 eV on average and 0.07 at most with the holes twice as far apart, at the same coverage (6 holes, in PBEsol); by 0.01 eV on average and 0.02 at most with a finer k-mesh (6 holes, in PBEsol); by 0.04 eV on average and 0.14 at most with a cutoff of 600 eV and exact projectors (6 holes, in r²SCAN). At the top of a tall species the holes' distance moved one by 0.11 eV. No thicker slab of a metal was tested. No shift of a surface species from a free molecule was checked against measurements, and such a one also has the error of the face's vacuum level. The lines are for this coverage, and include the field of the species in the other cells. In three PBEsol tests outside metals, a quarter of the coverage moved a line by 0.14 to 0.37 eV, or 14 to 27% of the species' change to the vacuum level. A line also depends on its structure: bonds 0.02 Å shorter moved one molecule's Hf 4f by 0.22 eV.", "substrate": {"about": "Its own lines are of a hole in a supercell of 64 atoms of the bulk crystal, at the slab's calculated lattice. The scales' crystals have lattices of their own, so even a pure metal's line can differ a little from the one that sets its scale.", "binding_energy_eV": {"Mo 3d5/2": {"r²SCAN": 227.9, "RPBE": 227.9, "PBEsol": 227.9}}, "clean_face's_work_function_eV": {"r²SCAN": 4.63, "RPBE": 4.45, "PBEsol": 4.74}, "work_function_with_the_species_in_r²SCAN_eV": 3.59}, "lines": [{"line": "Si 2p3/2", "atom": "Si1", "which_is": "Si in C2H6Si, bonded to 2 C, and to 3 Mo of the surface", "atoms_like_it_with_itself": 1, "bond_lengths_ang": {"C": [1.89, 1.93], "surface Mo": [2.51, 2.65, 2.68]}, "height_over_the_clean_face's_outermost_heavy_atom_ang": 2.0, "binding_energy_eV": {"r²SCAN": 99.22, "RPBE": 99.29, "PBEsol": 99.4}, "shifts": [{"from": "free SiMe3(NMe2)'s Si bonded to N and 3 C", "eV": {"r²SCAN": -2.0, "RPBE": -2.05, "PBEsol": -1.72}, "initial-state_part_in_r²SCAN_eV": 1.31, "final-state_part_in_r²SCAN_eV": -3.31}], "in_r²SCAN": {"bader_charge_without_and_with_the_hole_e": [1.01, 0.25], "species'_gain_of_bader_electrons_with_the_hole": 1.16, "correction_for_the_hole's_images_already_included_eV": 0.0}}, {"line": "N 1s", "atom": "N2", "which_is": "N in C2H6N, bonded to 2 C, and to 2 Mo of the surface", "atoms_like_it_with_itself": 1, "bond_lengths_ang": {"C": [1.47, 1.47], "surface Mo": [2.2, 2.2]}, "height_over_the_clean_face's_outermost_heavy_atom_ang": 1.8, "binding_energy_eV": {"r²SCAN": 398.44, "RPBE": 398.5, "PBEsol": 398.65}, "shifts": [{"from": "free SiMe3(NMe2)'s N bonded to 2 C and Si", "eV": {"r²SCAN": -0.65, "RPBE": -0.75, "PBEsol": -0.5}, "initial-state_part_in_r²SCAN_eV": 2.29, "final-state_part_in_r²SCAN_eV": -2.94}], "in_r²SCAN": {"bader_charge_without_and_with_the_hole_e": [-1.23, -1.2], "species'_gain_of_bader_electrons_with_the_hole": 0.59, "correction_for_the_hole's_images_already_included_eV": -0.01}}, {"line": "C 1s", "atom": "C3", "which_is": "C in CH3, bonded to 3 H, and to 3 Mo of the surface", "atoms_like_it_with_itself": 1, "bond_lengths_ang": {"H": [1.11, 1.12, 1.12], "surface Mo": [2.25, 2.45, 2.46]}, "height_over_the_clean_face's_outermost_heavy_atom_ang": 1.8, "binding_energy_eV": {"r²SCAN": 284.28, "RPBE": 284.32, "PBEsol": 284.38}, "shifts": [{"from": "free SiMe3(NMe2)'s C bonded to 3 H and Si", "eV": {"r²SCAN": -0.76, "RPBE": -0.89, "PBEsol": -0.62}, "initial-state_part_in_r²SCAN_eV": 2.43, "final-state_part_in_r²SCAN_eV": -3.19}], "in_r²SCAN": {"bader_charge_without_and_with_the_hole_e": [-0.57, -1.28], "species'_gain_of_bader_electrons_with_the_hole": 0.66, "correction_for_the_hole's_images_already_included_eV": 0.0}}, {"line": "C 1s", "atom": "C4", "which_is": "C in C2H6Si, bonded to 3 H and Si, and to Mo of the surface", "atoms_like_it_with_itself": 1, "bond_lengths_ang": {"H": [1.09, 1.09, 1.11], "Si": [1.93], "surface Mo": [2.68]}, "height_over_the_clean_face's_outermost_heavy_atom_ang": 2.7, "binding_energy_eV": {"r²SCAN": 283.98, "RPBE": 283.99, "PBEsol": 284.03}, "shifts": [{"from": "free SiMe3(NMe2)'s C bonded to 3 H and Si", "eV": {"r²SCAN": -1.07, "RPBE": -1.22, "PBEsol": -0.97}, "initial-state_part_in_r²SCAN_eV": 1.81, "final-state_part_in_r²SCAN_eV": -2.88}], "in_r²SCAN": {"bader_charge_without_and_with_the_hole_e": [-0.66, -1.38], "species'_gain_of_bader_electrons_with_the_hole": 0.71, "correction_for_the_hole's_images_already_included_eV": -0.02}}, {"line": "C 1s", "atom": "C5", "which_is": "C in C2H6N, bonded to 3 H and N", "atoms_like_it_with_itself": 2, "bond_lengths_ang": {"H": [1.1, 1.1, 1.1], "N": [1.47]}, "height_over_the_clean_face's_outermost_heavy_atom_ang": 2.7, "binding_energy_eV": {"r²SCAN": 285.42, "RPBE": 285.37, "PBEsol": 285.34}, "shifts": [{"from": "free SiMe3(NMe2)'s C bonded to 3 H and N", "eV": {"r²SCAN": -1.11, "RPBE": -1.27, "PBEsol": -1.07}, "initial-state_part_in_r²SCAN_eV": 1.6, "final-state_part_in_r²SCAN_eV": -2.71}], "in_r²SCAN": {"bader_charge_without_and_with_the_hole_e": [0.36, -0.78], "species'_gain_of_bader_electrons_with_the_hole": 0.56, "correction_for_the_hole's_images_already_included_eV": -0.02}}, {"line": "C 1s", "atom": "C6", "which_is": "C in C2H6Si, bonded to 3 H and Si", "atoms_like_it_with_itself": 1, "bond_lengths_ang": {"H": [1.09, 1.09, 1.09], "Si": [1.89]}, "height_over_the_clean_face's_outermost_heavy_atom_ang": 3.6, "binding_energy_eV": {"r²SCAN": 283.94, "RPBE": 283.99, "PBEsol": 283.99}, "shifts": [{"from": "free SiMe3(NMe2)'s C bonded to 3 H and Si", "eV": {"r²SCAN": -1.1, "RPBE": -1.22, "PBEsol": -1.01}, "initial-state_part_in_r²SCAN_eV": 1.21, "final-state_part_in_r²SCAN_eV": -2.31}], "in_r²SCAN": {"bader_charge_without_and_with_the_hole_e": [-0.72, -1.37], "species'_gain_of_bader_electrons_with_the_hole": 0.75, "correction_for_the_hole's_images_already_included_eV": -0.07}}, {"line": "Mo 3d5/2", "atom": "Mo7", "which_is": "surface Mo bonded to 10 Mo, and to Si and C of the species", "atoms_like_it_with_itself": 1, "bond_lengths_ang": {"Mo": "2.66 to 3.21", "species Si": [2.65], "species C": [2.68]}, "height_over_the_clean_face's_outermost_heavy_atom_ang": 0.1, "binding_energy_eV": {"r²SCAN": 227.75, "RPBE": 227.74, "PBEsol": 227.74}, "shifts": [{"from": "the substrate's own line", "eV": {"r²SCAN": -0.15, "RPBE": -0.16, "PBEsol": -0.15}, "initial-state_part_in_r²SCAN_eV": -0.02, "final-state_part_in_r²SCAN_eV": -0.13}], "in_r²SCAN": {"bader_charge_without_and_with_the_hole_e": [0.12, -0.33], "correction_for_the_hole's_images_already_included_eV": 0.0}}, {"line": "Mo 3d5/2", "atom": "Mo8", "which_is": "surface Mo bonded to 10 Mo, and to N of the species", "atoms_like_it_with_itself": 2, "bond_lengths_ang": {"Mo": "2.66 to 3.24", "species N": [2.2]}, "height_over_the_clean_face's_outermost_heavy_atom_ang": 0.1, "binding_energy_eV": {"r²SCAN": 227.77, "RPBE": 227.75, "PBEsol": 227.76}, "shifts": [{"from": "the substrate's own line", "eV": {"r²SCAN": -0.13, "RPBE": -0.14, "PBEsol": -0.14}, "initial-state_part_in_r²SCAN_eV": -0.03, "final-state_part_in_r²SCAN_eV": -0.1}], "in_r²SCAN": {"bader_charge_without_and_with_the_hole_e": [0.26, -0.18], "correction_for_the_hole's_images_already_included_eV": 0.0}}, {"line": "Mo 3d5/2", "atom": "Mo9", "which_is": "surface Mo bonded to 10 Mo, and to C of the species", "atoms_like_it_with_itself": 3, "bond_lengths_ang": {"Mo": "2.65 to 3.15", "species C": [2.45]}, "height_over_the_clean_face's_outermost_heavy_atom_ang": 0.0, "binding_energy_eV": {"r²SCAN": 227.76, "RPBE": 227.74, "PBEsol": 227.74}, "shifts": [{"from": "the substrate's own line", "eV": {"r²SCAN": -0.14, "RPBE": -0.16, "PBEsol": -0.15}, "initial-state_part_in_r²SCAN_eV": 0.01, "final-state_part_in_r²SCAN_eV": -0.15}], "in_r²SCAN": {"bader_charge_without_and_with_the_hole_e": [0.11, -0.32], "range_of_the_like_atoms'_initial-state_shifts_from_this_one_eV": [-0.09, 0.12], "correction_for_the_hole's_images_already_included_eV": 0.0}}, {"line": "Mo 3d5/2", "atom": "Mo10", "which_is": "surface Mo bonded to 10 Mo, and to Si of the species", "atoms_like_it_with_itself": 2, "bond_lengths_ang": {"Mo": "2.65 to 3.21", "species Si": [2.51]}, "height_over_the_clean_face's_outermost_heavy_atom_ang": 0.0, "binding_energy_eV": {"r²SCAN": 227.63, "RPBE": 227.62, "PBEsol": 227.62}, "shifts": [{"from": "the substrate's own line", "eV": {"r²SCAN": -0.26, "RPBE": -0.28, "PBEsol": -0.28}, "initial-state_part_in_r²SCAN_eV": -0.21, "final-state_part_in_r²SCAN_eV": -0.05}], "in_r²SCAN": {"bader_charge_without_and_with_the_hole_e": [-0.02, -0.49], "correction_for_the_hole's_images_already_included_eV": 0.0}}], "agreement_of_the_functionals": {"shifts_whose_sign_they_agree_on": 10, "shifts_whose_sign_they_disagree_on": 0, "their_mean_span": "0.16 eV, or 21% of the shifts' mean size"}, "clean_face's_top_atoms'_binding_energies_in_r²SCAN_eV": ["Mo bonded to 10 Mo, 0.0 Å deep: 227.71", "Mo bonded to 14 Mo, 2.1 Å deep: 228.03"], "structure": {"about": "In Å, with z along the outward normal. The atoms with lines are numbered, and the rest of the species and the slab's nearest atoms follow.", "cell_ang": [[10.891, 0.0, 0.0], [-3.63, 10.268, 0.0], [0.0, 0.0, 21.0]], "atoms": ["Si1 0.00 0.00 0.00", "N2 0.04 -5.03 -0.19", "C3 -3.85 0.56 -0.25", "C4 -1.29 -1.24 0.73", "C5 1.13 -4.62 0.70", "C6 0.76 0.64 1.61", "Mo7 -1.27 -1.27 -1.95", "Mo8 -0.44 -3.80 -1.95", "Mo9 -4.04 -1.15 -1.99", "Mo10 0.46 1.43 -2.02", "H -1.95 -1.88 0.11", "H -0.69 -1.95 1.32", "H -1.96 -0.70 1.41", "H 1.26 -0.19 2.13", "H -0.02 1.03 2.27", "H 1.49 1.42 1.41", "H -4.65 1.09 0.29", "H -2.89 0.97 0.16", "H -3.91 -0.49 0.12", "C -1.05 -5.45 0.70", "H -0.73 -6.27 1.35", "H -1.95 -5.79 0.15", "H -1.40 -4.62 1.33", "H 1.49 -5.46 1.30", "H 0.81 -3.82 1.37", "H 2.01 -4.25 0.15", "Mo 0.54 -6.28 -1.93", "Mo -2.23 1.41 -1.90", "Mo -4.98 1.41 -2.01", "Mo 2.33 -3.72 -2.05", "Mo -2.27 -6.31 -2.05", "Mo -3.13 0.12 -4.13", "Mo -0.43 0.12 -4.15", "Mo -1.31 -5.03 -4.14", "Mo -2.23 -2.45 -4.14", "Mo -0.42 3.95 -2.03", "Mo 1.41 -1.14 -1.97", "Mo 1.41 2.71 -4.19", "Mo -4.96 -2.46 -4.16", "Mo -3.18 -3.72 -2.04", "Mo -6.79 -1.15 -2.02", "Mo 0.49 -2.44 -4.17", "Mo 3.21 1.37 -2.02", "Mo -1.33 2.69 -4.16", "Mo -5.86 0.11 -4.14", "Mo 1.39 -5.02 -4.15", "Mo 2.31 0.13 -4.16", "Mo 2.27 3.96 -2.04", "Mo -5.84 -3.73 -2.02"]}, "run_times": ["the ground state of a slab in VASP, in PBEsol and then RPBE and then r²SCAN (86 atoms): 2,599 s on 16 vCPUs (AMD EPYC).", "a core hole of a slab in VASP, in PBEsol and then RPBE and then r²SCAN, 10 runs (86 atoms): 2,011 to 4,441 s each on 16 vCPUs (AMD EPYC, Intel Xeon)."]}